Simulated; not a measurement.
{"formula": "Dy2AuAl6Si4", "space_group": "R-3m", "property": "plasma frequency and Fermi velocity", "method": {"name": "r²SCAN", "program": "Our DFT code and BoltzTraP2 26.3.1", "known_error": "In our tests on 28 metals, its plasma frequencies missed the measured ones by 13% in the median and were mostly too high, most of all in the magnets Fe and FeSn, at 1.7 and 2.6 times the measured."}, "notes": ["BoltzTraP2 interpolated the bands from 240 irreducible k-points. The sums over the Fermi surface are at 300 K, without spin–orbit coupling. The plasma frequency is Drude's, unscreened. All electrons are taken to have one mean free path λ, which isn't calculated. Correlations that make electrons heavier are left out.", "The remaining notes are on the crystal's structure and ground state.", "Dy is calculated as trivalent, with its 4f electrons held in the core, so their moment and levels are left out. Its PAW file is pslibrary's, regenerated with an added f projector that was set by agreement with VASP.", "The ground state's values with spin–orbit coupling are our DFT code's without it, plus the changes that VASP finds in r²SCAN, since our DFT code can't add it with our PAW files that hold 4f electrons in the core."], "values": {"plasma_frequency_eV": 4.13, "rms_fermi_velocity_1e5_m_per_s": 7.77, "resistivity_times_mean_free_path_1e-16_ohm_m2": 23.3, "lowest_plasma_frequency_eV": 1.29, "highest_plasma_frequency_eV": 4.98, "resistivity_times_mean_free_path_along_best_axis_1e-16_ohm_m2": 16.1, "resistivity_times_mean_free_path_along_worst_axis_1e-16_ohm_m2": 210}, "structure": {"cell": {"a": 4.179, "c": 50.357}, "sites": [["Dy", "6c", 0, 0, 0.4343], ["Au", "3a", 0, 0, 0], ["Al", "6c", 0, 0, 0.0516], ["Al", "6c", 0, 0, 0.1852], ["Al", "6c", 0, 0, 0.317], ["Si", "6c", 0, 0, 0.1352], ["Si", "6c", 0, 0, 0.2661]], "relaxed_in": "r²SCAN", "starting_structure": "a measured one from the Crystallography Open Database"}, "ground_state": {"method": "r²SCAN", "program": "our DFT code", "energy_above_hull_meV_per_atom": 0, "magnetic_order_without_4f_moments": "none"}, "notes_on_the_results": {"notes": ["The plasma frequency is 4.98 eV in the ab plane and 1.29 along c, with a root mean square of 4.13. On their own k-mesh, these sums have 0.21 states per eV and atom at the Fermi level.", "The resistivity times λ is 16.1 × 10⁻¹⁶ Ω m² in the ab plane and 210 along c, with a harmonic mean of 23.3."]}, "run_times": {"this_property": ["Our DFT code, r²SCAN single point with band energies, 5 runs (13 atoms, 200 k-points): from 7 s (bands at 40 k-points) to 17 s (bands at 320 k-points) on 16 vCPUs (AMD EPYC), summing to 60 s.", "BoltzTraP2, band interpolation and Boltzmann transport, 3 runs (13 atoms, 6 bands): from 5 s (40 irreducible k-points) to 7 s (240 irreducible k-points) on 4 vCPUs (AMD EPYC), summing to 18 s.", "Together these used 17 vCPU-minutes."]}}